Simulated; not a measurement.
{"material": "amorphous SiO₂/largely crystalline HfO₂ with an oxide layer of 75% Ra and 25% Ta", "family": "dipole layers between amorphous silica and largely crystalline hafnia", "design": {"dopant": "Ra", "codopant": "Ta", "share": 25}, "added_cations_1e14_per_cm2": {"Ra": 5.44, "Ta": 1.81}, "method": "Learned potentials made this structure. NEP89 quenched the two films, and PET-MAD relaxed them, and then, with every mass set to 25 u, melted the middle of the stack at 5000 K, held it at 3200 K for 4.5 ps, cooled it to 1400 K in 9 ps and then to 100 K, and relaxed it. r²SCAN at 500 eV (PAW, Γ point, dipole correction) then relaxed it for up to 12 steps, towards 0.12 eV/Å. Atoms tagged 0 stayed where the potentials put them, and those tagged 2 moved as one body. The undoped stacks' and crystalline oxides' values were calculated beforehand in the DFT code, with the same PAW files. A threshold shift is the vacuum step of a blank, which is the same stack with a layer of HfO₂, less this stack's.", "check_against_measurements": "This method missed its check: for six elements, differences between mean shifts were 0.32 V off, where 0.25 was allowed and predicting no change gives 0.44. That supports a large change's direction, and not its size. The other quantities are unchecked. No measured shift was compared for Ra.", "limits": "There is no silicon channel, gate metal or fixed charge, and the layer was put at the interface by hand. The potentials have no explicit long-range electrostatics. PET-MAD's energies favour large dipoles more than r²SCAN's do, so it probably exaggerates differences between layers. The slab's free faces can set its gap. The melt's height is fixed by an assumed volume for each oxide, which the added thickness mostly repeats.", "note": "This is one small glass. Its step scatters from glass to glass by 0.6 to 1.2 V, depending on the layer, so only the mean of many is a prediction. A state's shares are as the DFT code divides it among the atoms, and another division would give other shares.", "zero_of_the_shifts": "The blank only adds HfO₂ to HfO₂, which should shift nothing, yet its vacuum step lies 0.26 ± 0.05 V from that of the stack with no layer, for an unknown cause. So the zero of these shifts is unsure by about that much, and those from the blank were mostly more negative than the measured ones.", "threshold_shift_of_all_cells_V": {"mean": -0.951, "standard_error": 0.089, "cells": 128, "mean_from_the_stack_with_no_layer": -0.686}, "r2SCAN": {"vacuum_step_hafnia_less_silica_eV": -1.833, "slab_gap_eV": 3.888, "highest_filled_state_shares": {"Si": 0.02, "O": 0.95, "Hf": 0.0, "Ra": 0.03, "Ta": 0.0}, "lowest_empty_state_shares": {"Si": 0.0, "O": 0.42, "Hf": 0.57, "Ra": 0.01, "Ta": 0.0}, "threshold_shift_V": -0.189, "largest_force_left_eV_per_angstrom": 1.314, "dopants": {"Ra": {"effective_coordination_number": 6.36, "oxygen_bond_angstrom": 2.796, "share_of_its_oxygens_on_Si": 0.23, "share_of_its_oxygens_on_Hf": 0.73}, "Ta": {"effective_coordination_number": 4.95, "oxygen_bond_angstrom": 1.93, "share_of_its_oxygens_on_Si": 0.4, "share_of_its_oxygens_on_Hf": 0.5}}, "Si_O_Si_bridges": 44, "oxygens_on_one_Si": 8, "O_O_bonds": 0}, "structure_from_the_learned_potentials": {"cell_angstrom": [10.5, 10.5, 30.0], "elements": "Si O Si O Si O Si Si O O O Si O Si O O O Si O O O O Si O Si O O O O Si O O O O O O Si Si Si Si Si O O O O O Si O O O O O O O O O Si O O O Si Si O O O Si O Si O O Si Si O O Hf Hf O O Hf O Hf O O O O Hf Hf O Hf O Hf O O Hf O O O O O Hf O Hf O O O O Hf O O O O Hf O O Hf O O Hf Hf O O Hf O Hf Hf O Hf O O O Hf O O O Hf O O O O O O Hf Hf O Ra Ra O O O Ta O O Ta Ra O O O O Ra Ra O Ra O", "tags": "0101000011111101111111011001100100101110100001111000001000010100110100101212211221211221122211122111212111112212111122111222121212212212221212221111111111111111111", "positions_angstrom": [[3.743, 9.258, 7.254], [4.488, 3.666, 10.925], [0.996, 9.025, 6.413], [3.315, 8.867, 11.676], [5.669, 6.847, 7.42], [3.729, 0.395, 7.468], [1.188, 6.043, 6.094], [9.689, 3.949, 5.862], [7.936, 7.583, 10.919], [1.454, 7.106, 12.725], [8.573, 3.05, 11.819], [8.61, 0.316, 8.912], [1.486, 7.603, 10.231], [1.261, 3.484, 10.653], [6.398, 7.084, 8.846], [9.972, 5.172, 12.642], [2.528, 0.528, 12.813], [0.031, 6.551, 13.262], [0.289, 4.517, 9.881], [8.879, 0.658, 10.453], [3.958, 0.992, 10.654], [0.442, 2.238, 11.283], [3.985, 4.706, 6.215], [9.595, 3.177, 14.317], [2.841, 10.476, 11.355], [5.349, 4.508, 5.289], [6.988, 3.467, 7.123], [9.065, 0.0, 15.132], [1.7, 10.215, 10.207], [10.188, 5.199, 8.528], [9.614, 4.097, 7.489], [6.668, 7.049, 13.278], [8.946, 6.193, 8.812], [3.477, 3.138, 6.453], [3.56, 6.243, 11.383], [4.702, 2.614, 8.535], [3.673, 4.694, 11.879], [7.855, 7.857, 12.52], [3.923, 2.484, 9.949], [4.295, 1.884, 7.15], [8.909, 4.0, 13.125], [2.595, 9.152, 6.105], [4.532, 5.652, 7.465], [8.241, 4.316, 5.157], [0.747, 9.041, 8.024], [2.361, 2.863, 9.644], [2.479, 7.446, 11.516], [8.374, 9.12, 8.804], [2.123, 4.132, 11.913], [8.18, 1.117, 6.118], [0.695, 7.567, 5.746], [9.844, 1.242, 8.128], [0.072, 10.287, 5.925], [0.232, 5.026, 5.276], [9.34, 7.628, 13.16], [2.716, 5.594, 5.69], [6.854, 4.629, 5.971], [5.634, 1.477, 6.338], [7.288, 1.22, 8.529], [7.503, 4.627, 13.592], [9.772, 1.103, 6.476], [9.428, 1.711, 11.518], [5.046, 8.304, 6.918], [3.22, 8.6, 8.647], [4.482, 4.712, 13.302], [7.959, 7.509, 9.286], [6.85, 6.189, 6.481], [1.746, 8.88, 9.266], [0.929, 5.877, 7.704], [10.278, 2.436, 5.678], [8.221, 0.189, 13.758], [7.044, 1.832, 7.033], [1.636, 0.664, 20.678], [2.984, 3.103, 22.831], [5.209, 2.964, 20.375], [1.736, 6.595, 24.417], [5.839, 4.85, 24.841], [5.969, 9.476, 17.008], [3.439, 9.969, 20.608], [0.589, 4.846, 24.843], [1.736, 3.097, 24.417], [5.428, 10.247, 19.809], [8.234, 3.097, 22.831], [6.961, 5.438, 20.203], [8.519, 10.123, 19.364], [9.647, 8.345, 23.313], [6.986, 3.098, 24.418], [5.421, 2.309, 18.507], [1.969, 2.557, 20.924], [0.591, 8.346, 24.837], [4.398, 8.349, 23.313], [5.513, 10.099, 23.027], [5.434, 5.842, 18.32], [0.009, 9.988, 20.142], [8.158, 3.558, 18.749], [0.591, 1.348, 24.84], [8.233, 6.601, 22.83], [9.555, 1.211, 21.174], [3.387, 8.77, 16.444], [7.495, 5.44, 18.064], [3.032, 4.851, 24.789], [8.402, 6.773, 20.736], [0.262, 6.594, 23.027], [4.577, 4.927, 21.131], [4.244, 8.229, 21.267], [4.112, 1.475, 21.227], [7.188, 10.322, 20.746], [9.724, 8.344, 21.162], [0.264, 3.098, 23.027], [2.982, 10.097, 22.829], [1.224, 3.913, 16.326], [9.648, 4.846, 23.314], [0.396, 3.264, 20.041], [3.864, 7.578, 18.783], [4.846, 0.459, 17.789], [4.748, 6.71, 15.261], [8.283, 1.351, 24.789], [1.734, 10.096, 24.414], [2.182, 8.632, 17.993], [8.91, 6.648, 18.824], [1.776, 8.698, 20.132], [9.648, 1.348, 23.313], [5.84, 1.348, 24.842], [6.984, 6.598, 24.416], [8.885, 3.09, 20.521], [3.033, 8.348, 24.788], [5.108, 7.585, 17.028], [3.032, 1.35, 24.782], [6.833, 8.063, 20.628], [8.28, 4.849, 24.785], [4.398, 4.849, 23.314], [9.453, 4.978, 21.235], [8.283, 8.348, 24.789], [8.232, 10.099, 22.832], [5.255, 6.692, 20.259], [5.512, 3.098, 23.028], [2.983, 6.598, 22.83], [5.841, 8.351, 24.84], [3.194, 3.331, 19.647], [0.26, 10.097, 23.027], [4.219, 1.323, 16.148], [4.4, 1.348, 23.311], [6.986, 10.098, 24.418], [5.512, 6.6, 23.026], [1.595, 6.077, 20.467], [3.781, 3.847, 17.02], [0.45, 9.72, 18.169], [7.022, 6.945, 16.725], [0.328, 6.397, 14.86], [0.304, 5.461, 16.47], [1.192, 6.706, 17.622], [6.936, 1.092, 14.048], [5.91, 5.515, 14.299], [0.991, 1.45, 14.659], [6.116, 4.445, 15.831], [9.466, 0.777, 12.839], [3.134, 10.409, 18.614], [9.039, 5.015, 16.672], [7.799, 2.443, 16.155], [8.724, 8.797, 16.983], [6.947, 1.898, 20.779], [4.76, 10.004, 14.206], [7.579, 9.409, 12.932]]}, "structure_after_r2SCAN": {"cell_angstrom": [10.5, 10.5, 30.0], "elements": "Si O Si O Si O Si Si O O O Si O Si O O O Si O O O O Si O Si O O O O Si O O O O O O Si Si Si Si Si O O O O O Si O O O O O O O O O Si O O O Si Si O O O Si O Si O O Si Si O O Hf Hf O O Hf O Hf O O O O Hf Hf O Hf O Hf O O Hf O O O O O Hf O Hf O O O O Hf O O O O Hf O O Hf O O Hf Hf O O Hf O Hf Hf O Hf O O O Hf O O O Hf O O O O O O Hf Hf O Ra Ra O O O Ta O O Ta Ra O O O O Ra Ra O Ra O", "tags": "0101000011111101111111011001100100101110100001111000001000010100110100101212211221211221122211122111212111112212111122111222121212212212221212221111111111111111111", "positions_angstrom": [[3.743, 9.258, 7.254], [4.496, 3.673, 10.881], [0.996, 9.025, 6.413], [3.268, 8.874, 11.664], [5.669, 6.847, 7.42], [3.729, 0.395, 7.468], [1.188, 6.043, 6.094], [9.689, 3.949, 5.862], [7.886, 7.514, 10.942], [1.392, 7.107, 12.686], [8.52, 3.029, 11.904], [8.613, 0.328, 8.942], [1.517, 7.546, 10.198], [1.278, 3.523, 10.68], [6.398, 7.084, 8.846], [9.866, 5.177, 12.516], [2.449, 0.546, 12.766], [-0.007, 6.493, 13.213], [0.307, 4.542, 9.874], [8.875, 0.719, 10.465], [3.906, 0.982, 10.624], [0.417, 2.301, 11.292], [3.985, 4.706, 6.215], [9.631, 3.371, 14.403], [2.773, 10.483, 11.329], [5.349, 4.508, 5.289], [6.988, 3.467, 7.123], [9.06, -0.2, 15.08], [1.64, 10.189, 10.187], [10.188, 5.199, 8.528], [9.614, 4.097, 7.489], [6.623, 7.112, 13.372], [8.946, 6.193, 8.812], [3.477, 3.138, 6.453], [3.596, 6.257, 11.452], [4.702, 2.614, 8.535], [3.748, 4.689, 11.92], [7.819, 7.83, 12.538], [3.897, 2.486, 9.945], [4.295, 1.884, 7.15], [8.854, 4.041, 13.157], [2.595, 9.152, 6.105], [4.532, 5.652, 7.465], [8.241, 4.316, 5.157], [0.747, 9.041, 8.024], [2.341, 2.876, 9.636], [2.474, 7.425, 11.521], [8.373, 9.126, 8.857], [2.171, 4.162, 11.912], [8.18, 1.117, 6.118], [0.695, 7.567, 5.746], [9.844, 1.242, 8.128], [0.072, 10.287, 5.925], [0.232, 5.026, 5.276], [9.305, 7.588, 13.169], [2.716, 5.594, 5.69], [6.854, 4.629, 5.971], [5.634, 1.477, 6.338], [7.288, 1.22, 8.529], [7.445, 4.659, 13.648], [9.772, 1.103, 6.476], [9.429, 1.743, 11.563], [5.046, 8.304, 6.918], [3.22, 8.6, 8.647], [4.651, 4.639, 13.268], [7.953, 7.498, 9.315], [6.85, 6.189, 6.481], [1.74, 8.849, 9.266], [0.929, 5.877, 7.704], [10.278, 2.436, 5.678], [8.234, 0.132, 13.732], [7.044, 1.832, 7.033], [0.949, 0.503, 20.434], [2.256, 2.942, 22.642], [4.52, 2.821, 20.113], [1.007, 6.434, 24.228], [5.11, 4.688, 24.652], [5.288, 9.256, 16.766], [2.756, 9.801, 20.378], [-0.14, 4.684, 24.655], [1.007, 2.936, 24.228], [4.757, 10.079, 19.614], [7.505, 2.935, 22.642], [6.224, 5.208, 20.044], [7.831, 9.959, 19.174], [8.919, 8.184, 23.124], [6.257, 2.936, 24.229], [4.779, 2.127, 18.278], [1.334, 2.388, 20.667], [-0.137, 8.184, 24.649], [3.669, 8.188, 23.124], [4.784, 9.938, 22.839], [4.882, 5.812, 18.068], [-0.667, 9.79, 19.947], [7.509, 3.399, 18.615], [-0.138, 1.186, 24.651], [7.504, 6.439, 22.642], [8.834, 1.027, 21.001], [2.645, 8.428, 16.24], [6.852, 5.185, 17.799], [2.303, 4.69, 24.6], [7.663, 6.585, 20.517], [-0.467, 6.432, 22.839], [3.812, 4.795, 20.934], [3.542, 8.072, 21.084], [3.422, 1.318, 21.03], [6.514, 10.159, 20.558], [9.004, 8.159, 20.976], [-0.465, 2.936, 22.838], [2.254, 9.935, 22.641], [0.786, 3.63, 16.645], [8.92, 4.684, 23.125], [-0.3, 3.077, 19.903], [3.18, 7.392, 18.612], [4.206, 0.276, 17.579], [4.101, 6.277, 15.165], [7.554, 1.19, 24.6], [1.006, 9.934, 24.226], [1.478, 8.381, 17.826], [8.042, 6.586, 18.591], [1.086, 8.528, 19.963], [8.92, 1.187, 23.124], [5.112, 1.186, 24.654], [6.256, 6.437, 24.227], [8.19, 2.929, 20.39], [2.304, 8.186, 24.599], [4.358, 7.419, 16.775], [2.304, 1.188, 24.594], [6.113, 7.888, 20.486], [7.551, 4.687, 24.597], [3.669, 4.688, 23.125], [8.75, 4.824, 21.054], [7.555, 8.187, 24.6], [7.504, 9.938, 22.643], [4.549, 6.539, 20.058], [4.783, 2.937, 22.84], [2.254, 6.437, 22.642], [5.112, 8.189, 24.651], [2.55, 3.146, 19.392], [-0.469, 9.935, 22.838], [3.486, 1.039, 15.942], [3.672, 1.186, 23.123], [6.258, 9.937, 24.229], [4.783, 6.438, 22.837], [0.866, 5.886, 20.302], [3.426, 3.698, 16.514], [-0.222, 9.518, 18.008], [6.402, 6.661, 16.135], [0.296, 6.161, 14.764], [-0.12, 5.18, 16.319], [0.523, 6.478, 17.568], [6.954, 1.023, 14.09], [5.925, 5.597, 14.508], [0.963, 1.209, 14.782], [5.991, 4.2, 15.888], [9.472, 0.802, 12.869], [2.488, 10.177, 18.376], [8.606, 4.918, 16.63], [7.899, 2.264, 16.19], [8.06, 8.584, 16.774], [6.245, 1.732, 20.584], [4.756, 9.994, 13.962], [7.584, 9.412, 12.831]]}, "run_times": ["melt and quench of 2 cells with the learned potential PET-MAD, 64 runs (163 atoms): 2,093 to 5,482 s each on 4 vCPUs (AMD EPYC, Intel Xeon).", "r²SCAN relaxation, 128 runs (163 atoms): 359 to 2,235 s each on 16 vCPUs (AMD EPYC, Intel Xeon).", "HSE06 single point, 4 runs (163 atoms): 521 to 1,198 s each on 16 vCPUs (AMD EPYC, Intel Xeon)."]}